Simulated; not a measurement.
{"formula": "Bi2Ga4O9", "space_group": "Pbam", "property": "the elastic constants, and the bulk, shear and Young's moduli", "method": {"name": "small strains, starting from the crystal as relaxed in PBE+D3", "program": "our DFT code", "run_in": "PBE+D3", "as_run": ["Our DFT code strained the relaxed crystal, in PBE+D3."], "in_general": "The cell is strained slightly along each independent direction, its atoms are relaxed, and the elastic constants are read from the stresses, in the ground state's own method and magnetic order. The moduli are Hill's means for a dense polycrystal at 0 K. They say how a perfect crystal gives at first, and nothing of when it yields or breaks. Our DFT code, VASP or ABINIT gives the forces and stresses, and our own scripts fit the constants to them. Outside our DFT code they also relax the atoms, and they correct VASP's stress for its cutoff."}, "notes": ["Our DFT code strained the relaxed crystal, in PBE+D3."], "values": {"bulk_modulus_in_GPa": 91, "shear_modulus_in_GPa": 51, "Young's_modulus_in_GPa": 129}, "structure": {"cell": {"a": 7.959, "b": 8.387, "c": 5.959}, "sites": [["Bi", "4g", 0.172, 0.3285, 0], ["Ga", "4e", 0, 0, 0.2578], ["Ga", "4h", 0.1483, 0.6643, 0.5], ["O", "2d", 0, 0.5, 0.5], ["O", "4g", 0.1504, 0.0668, 0], ["O", "4h", 0.1315, 0.0936, 0.5], ["O", "8i", 0.1286, 0.7916, 0.2414]], "relaxed_in": "PBE+D3", "starting_structure": "a measured one from the Crystallography Open Database"}, "notes_on_the_results": {"notes": ["Elastic constants in GPa (atoms relaxed under strains of about 1%, x along a and y in the plane of a and b): C₁₁ = 122, C₁₂ = 66.8, C₁₃ = 53.2, C₂₂ = 146, C₂₃ = 61.8, C₃₃ = 198, C₄₄ = 61.0, C₅₅ = 41.0, C₆₆ = 69.1.", "A polycrystal, by Hill's mean: bulk modulus 90.8 GPa, shear modulus 51.1 GPa, Young's modulus 129 GPa, Poisson's ratio 0.26."]}, "run_times": {"this_calculation": ["Our DFT code, PBE+D3 relaxation in a fixed cell for the elastic constants, 7 runs (30 atoms, 48 k-points): from 7 s (1 step) to 46 s (5 steps) on 16 vCPUs, summing to 2.7 min."]}}